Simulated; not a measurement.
{"formula": "La2ZrO5", "space_group": "Pnma", "property": "phonon spectrum", "method": {"name": "harmonic phonons by finite displacements in r²SCAN", "program": "The DFT code for the forces and phonopy 4.13 for the interpolation, with our own scripts for the force constants and sums", "known_error": "In our tests of r²SCAN on insulators without moments, the highest optical frequency at Γ, without any longitudinal shift, was typically 1.3% from the measured one (91 crystals) and the entropy at 298 K 1.2% (62), with nine in ten within about 6 and 4%, but one soft polar mode was 30% too low."}, "notes": ["The force constants are from frozen waves at 8 distinct wavevectors, on a superlattice that is at least 7 Å across.", "The LO–TO splitting is from Born charges and ε∞ found by perturbation theory with r²SCAN.", "The optical frequencies at Γ are without the shift of the longitudinal modes.", "On a superlattice under 10 Å across the displacements may be off by 5% or more, since it has few of the long waves on which they rest.", "The sums over the modes are given whether or not the crystal survives to each temperature, and leave out anharmonicity and thermal expansion.", "An instability between the calculated wavevectors could be missed, as could a weak one to a uniform strain.", "The Debye temperature is that of a Debye spectrum with the same mean frequency, and can lie far from the usual one, which rests on the sound waves.", "The dispersion's lines are in the reciprocal axes of the conventional cell, and run from Γ up to the wave that doubles the primitive cell. A point with * is interpolated, which is least sure for the lowest branches, and can make a real mode imaginary. At ζ = 0 the longitudinal modes have their shift for that direction. On a superlattice under 10 Å across, a low mode with * can be off by half or more, as one was in our test of HfVGe. Only the lowest and the highest modes are listed, and … stands for the rest.", "Wavevectors q are in the reciprocal axes of the conventional cell.", "The remaining notes are on the crystal's structure and ground state.", "The gap in r²SCAN is typically 20 to 30% too narrow, by our tests."], "values": {"has_imaginary_modes": false, "highest_frequency_cm-1": 736, "optical_frequencies_at_gamma_cm-1": [57, 57, 59, 63, 66, 66, 67, 74, 75, 92, 96, 99, 107, 109, 111, 115, 116, 118, 121, 122, 125, 126, 137, 140, 143, 154, 155, 160, 166, 169, 171, 196, 203, 209, 220, 223, 227, 230, 232, 239, 240, 269, 269, 273, 274, 278, 278, 283, 289, 293, 295, 296, 296, 298, 308, 311, 316, 319, 326, 335, 343, 343, 346, 368, 370, 370, 374, 391, 399, 399, 404, 406, 420, 420, 431, 439, 445, 445, 496, 507, 507, 522, 550, 550, 582, 587, 591, 603, 603, 611, 635, 651, 657], "highest_longitudinal_frequency_at_gamma_cm-1": 666, "frequencies_at_zone_boundary_cm-1": {"q = (0, 0, 1/2)": [32, 32, 35, 35, 59, 59, 60, 60, 66, 66, 77, 77, 91, 91, 97, 97, 108, 108, 117, 117, 117, 117, 126, 126, 137, 137, 153, 153, 158, 158, 160, 160, 172, 172, 204, 204, 211, 211, 229, 229, 230, 230, 240, 240, 271, 271, 273, 273, 277, 277, 292, 292, 294, 294, 296, 296, 312, 312, 314, 314, 322, 322, 343, 343, 354, 354, 370, 370, 387, 387, 397, 397, 405, 405, 418, 418, 436, 436, 445, 445, 497, 497, 507, 507, 550, 550, 582, 582, 589, 589, 603, 603, 638, 638, 655, 655], "q = (0, 1/2, 1/2)": [36, 36, 49, 49, 55, 55, 87, 87, 110, 110, 114, 114, 122, 122, 128, 128, 138, 138, 143, 143, 148, 148, 157, 157, 160, 160, 164, 164, 191, 191, 192, 192, 197, 197, 211, 211, 224, 224, 224, 224, 255, 255, 263, 263, 267, 267, 279, 279, 279, 279, 291, 291, 314, 314, 320, 320, 329, 329, 344, 344, 349, 349, 360, 360, 362, 362, 364, 364, 366, 366, 382, 382, 421, 421, 429, 429, 442, 442, 445, 445, 464, 464, 487, 487, 494, 494, 516, 516, 524, 524, 531, 531, 735, 735, 736, 736], "q = (1/2, 1/2, 1/2)": [39, 39, 39, 39, 80, 80, 80, 80, 114, 114, 114, 114, 127, 127, 127, 127, 141, 141, 141, 141, 152, 152, 152, 152, 162, 162, 162, 162, 193, 193, 193, 193, 199, 199, 199, 199, 230, 230, 230, 230, 252, 252, 252, 252, 282, 282, 282, 282, 296, 296, 296, 296, 317, 317, 317, 317, 339, 339, 339, 339, 345, 345, 345, 345, 361, 361, 361, 361, 369, 369, 369, 369, 414, 414, 414, 414, 451, 451, 451, 451, 497, 497, 497, 497, 508, 508, 508, 508, 516, 516, 516, 516, 735, 735, 735, 735], "q = (1/2, 1/2, 0)": [39, 39, 39, 39, 80, 80, 80, 80, 114, 114, 114, 114, 127, 127, 127, 127, 141, 141, 141, 141, 151, 151, 151, 151, 164, 164, 164, 164, 188, 188, 188, 188, 202, 202, 202, 202, 230, 230, 230, 230, 251, 251, 251, 251, 285, 285, 285, 285, 295, 295, 295, 295, 316, 316, 316, 316, 339, 339, 339, 339, 347, 347, 347, 347, 360, 360, 360, 360, 369, 369, 369, 369, 414, 414, 414, 414, 451, 451, 451, 451, 497, 497, 497, 497, 508, 508, 508, 508, 516, 516, 516, 516, 735, 735, 735, 735], "q = (0, 1/2, 0)": [40, 40, 42, 42, 57, 57, 87, 87, 109, 109, 116, 116, 121, 121, 127, 127, 142, 142, 145, 145, 146, 146, 150, 150, 161, 161, 176, 176, 177, 177, 195, 195, 201, 201, 210, 210, 224, 224, 227, 227, 252, 252, 264, 264, 268, 268, 271, 271, 289, 289, 289, 289, 315, 315, 316, 316, 332, 332, 346, 346, 348, 348, 360, 360, 362, 362, 365, 365, 367, 367, 382, 382, 421, 421, 430, 430, 442, 442, 445, 445, 463, 463, 490, 490, 492, 492, 516, 516, 525, 525, 531, 531, 735, 735, 736, 736], "q = (1/2, 0, 0)": [41, 41, 56, 56, 62, 62, 63, 63, 66, 66, 80, 80, 95, 95, 106, 106, 114, 114, 122, 122, 124, 124, 135, 135, 138, 138, 146, 146, 160, 160, 168, 168, 172, 172, 188, 188, 209, 209, 228, 228, 230, 230, 231, 231, 278, 278, 280, 280, 282, 282, 288, 288, 298, 298, 300, 300, 303, 303, 317, 317, 338, 338, 346, 346, 354, 354, 365, 365, 371, 371, 392, 392, 402, 402, 425, 425, 429, 429, 436, 436, 508, 508, 518, 518, 543, 543, 576, 576, 603, 603, 605, 605, 627, 627, 655, 655], "q = (1/2, 0, 1/2)": [43, 43, 57, 57, 59, 59, 61, 61, 67, 67, 82, 82, 96, 96, 105, 105, 114, 114, 124, 124, 124, 124, 131, 131, 137, 137, 148, 148, 160, 160, 164, 164, 180, 180, 180, 180, 218, 218, 224, 224, 228, 228, 231, 231, 279, 279, 280, 280, 287, 287, 288, 288, 289, 289, 299, 299, 302, 302, 326, 326, 339, 339, 346, 346, 346, 346, 365, 365, 375, 375, 392, 392, 400, 400, 425, 425, 432, 432, 434, 434, 508, 508, 520, 520, 539, 539, 587, 587, 590, 590, 603, 603, 632, 632, 654, 654]}, "dispersion_cm-1": {"(ζ, 0, 0)": {"ζ = 0": [0, 0, 0, 57, 57, 59, 63, 66, 66, 67, 74, 75, 92, 96, 99, 107, 111, "…", 611, 619, 642, 651, 657], "ζ = 1/4*": [32, 33, 46, 46, 61, 63, 65, 65, 66, 70, 72, 81, 88, 88, 99, "…", 615, 617, 636, 653, 656], "ζ = 1/2": [41, 41, 56, 56, 62, 62, 63, 63, 66, 66, 80, 80, 95, 95, 106, 106, 114, 114, 122, 122, 124, 124, 135, 135, 138, 138, 147, 147, 160, 160, "…", 576, 576, 603, 603, 605, 605, 627, 627, 655, 655]}, "(0, ζ, 0)": {"ζ = 0": [0, 0, 0, 57, 57, 59, 63, 66, 66, 67, 74, 75, 92, 96, 104, 107, 109, "…", 611, 635, 651, 657, 666], "ζ = 1/4*": [47, 49, 54, 57, 63, 67, 73, 77, 84, 101, 103, 105, 110, 111, 111, "…", 576, 689, 690, 709, 716], "ζ = 1/2": [40, 40, 42, 42, 57, 57, 87, 87, 109, 109, 116, 116, 121, 121, 127, 127, 142, 142, 145, 145, 146, 146, 150, 150, 161, 161, 176, 176, 177, 177, "…", 516, 516, 525, 525, 531, 531, 735, 735, 736, 736]}, "(0, 0, ζ)": {"ζ = 0": [0, 0, 0, 57, 57, 59, 63, 66, 66, 67, 74, 75, 93, 96, 99, 109, 111, "…", 603, 603, 635, 642, 651, 657], "ζ = 1/4*": [16, 18, 30, 46, 51, 57, 63, 66, 66, 72, 76, 82, 88, 93, 97, "…", 603, 603, 635, 640, 652, 656], "ζ = 1/2": [32, 32, 35, 35, 59, 59, 60, 60, 66, 66, 77, 77, 91, 91, 97, 97, 108, 108, 117, 117, 117, 117, 126, 126, 137, 137, 153, 153, 158, 158, "…", 582, 582, 589, 589, 603, 603, 638, 638, 655, 655]}}, "density_of_states": {"bin_width_cm-1": 40, "percent_of_modes": [2, 6, 9, 11, 8, 7, 7, 11, 9, 6, 7, 3, 5, 4, 2, 1, 1, 1, 1]}, "mean_frequency_cm-1": 292, "mean_frequency_by_element_cm-1": {"La": 131, "Zr": 226, "O": 370}, "debye_temperature_of_the_mean_frequency_K": 560, "widest_gap_cm-1": 0, "zero_point_energy_meV_per_atom": 54.3, "vibrational_free_energy_meV_per_atom": {"50 K": 54, "100 K": 52, "200 K": 40, "298 K": 19, "600 K": -82, "1000 K": -273}, "vibrational_entropy_J_per_K_mol_atoms": {"50 K": 2.2, "100 K": 6.8, "200 K": 16.2, "298 K": 23.8, "600 K": 39.5, "1000 K": 51.8}, "isochoric_heat_capacity_J_per_K_mol_atoms": {"50 K": 4.1, "100 K": 9.8, "200 K": 17.3, "298 K": 20.6, "600 K": 23.7, "1000 K": 24.5}, "isochoric_specific_heat_at_298_K_J_per_g_K": 0.367, "mean_on_site_force_constant_N_per_m": {"La": 189, "Zr": 351, "O": 150}, "rms_displacement_along_one_axis_at_298_K_Å": {"La": 0.088, "Zr": 0.064, "O": 0.097}, "rms_displacement_along_one_axis_at_0_K_Å": {"La": 0.036, "Zr": 0.033, "O": 0.06}, "rms_displacement_by_axis_at_298_K_Å": {"La": {"a": 0.104, "b": 0.071, "c": 0.087}, "Zr": {"a": 0.07, "b": 0.055, "c": 0.067}, "O": {"a": 0.106, "b": 0.088, "c": 0.096}}}, "structure": {"cell": {"a": 7.765, "b": 3.907, "c": 16.525}, "sites": [["La", "4c", 0.1159, 0.25, 0.0832], ["La", "4c", 0.1322, 0.25, 0.7433], ["Zr", "4c", 0.1236, 0.25, 0.4289], ["O", "4c", 0.2882, 0.25, 0.3323], ["O", "4c", 0.3516, 0.25, 0.4986], ["O", "4c", 0.3922, 0.25, 0.6738], ["O", "4c", 0.4059, 0.25, 0.9671], ["O", "4c", 0.413, 0.25, 0.1518]], "relaxed_in": "r²SCAN", "starting_structure": "a calculated one from the Alexandria database"}, "ground_state": {"method": "r²SCAN", "program": "dft", "energy_above_hull_meV_per_atom": 20, "magnetic_order": "none"}, "notes_on_the_results": {"notes": ["The zone's boundary is listed only where a wave doubles the cell. The softest mode there has 64% of its kinetic energy on La, 19% on Zr and 16% on O, and moves the atoms mostly along a.", "The spectrum has no gap wider than 6 cm⁻¹."]}, "run_times": {"this_property": ["r²SCAN single point (32 atoms, 32 k-points): 40 s on 4 vCPUs (AMD EPYC).", "r²SCAN single point, 128 runs: from 18 s (32 atoms, 32 k-points) to 1.7 min (64 atoms, 16 k-points) on 16 vCPUs, summing to 79 min.", "r²SCAN DFPT permittivity and Born charges with their ground state (32 atoms, 16 k-points, further k-points of its own for the field's response): 36 s on 16 vCPUs (AMD EPYC).", "phonopy, phonon spectrum and thermal properties from given force constants (32 atoms): 5 s on 4 vCPUs (AMD EPYC).", "phonopy, phonon density of states from given force constants (32 atoms): 2 s on 4 vCPUs (AMD EPYC).", "phonopy, phonon dispersion from given force constants (32 atoms): 2 s on 4 vCPUs (AMD EPYC).", "Together these used 21 vCPU-hours."]}}